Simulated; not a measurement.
{"film": "Ti5Si3", "face": "Ti₅Si₃(0001)", "precursor": "Ti(CH3)Cl3", "co_reactants": ["SiHCl3", "H2"], "about": "A calculated cycle of thermal atomic layer deposition (ALD), in growth on one face of the film itself, so it says nothing of nucleation on another material. Its values are calculated, and use a measurement only where they say so. The precursor and the process may never have been tried, and volatility wasn't calculated. * marks an adsorbed species, (g) a gas and (s) a solid. Formulas show which atoms are joined, and no multiple bonds.", "caveat": "In rev-vdW-DF2's tests of this slab with Cl, CO and an adatom, a finer k-mesh than the energies' moved an energy of adsorption by up to 0.005 eV (0.2%), and more held layers by 0.08 eV (3.8%), where the percentages are of those energies' mean size. The moments lie in the slab's held underside, and the calculated crystal has none. They vary by a few μB a cell with the method and the k-mesh, at little cost in energy. r²SCAN+rVV10 would make the clean slab a stronger magnet, and 10 meV an atom lower than without spin, but that state isn't used.", "series": ["Thermal ALD on Ti₅Si₃(0001) with SiHCl3 and then H2, in which the metal's precursor changes", "Thermal ALD on Ti₅Si₃(0001) from Ti(CH3)Cl3, in which the co-reactant changes", "Thermal ALD from Ti(CH3)Cl3 and SiHCl3 and then H2, in which the film or its face changes"], "conditions": "Ti(CH3)Cl3 at 10 Pa for 2 s, then SiHCl3 at 100 Pa for 10 s, then H2 at 100 Pa for 10 s, each followed by 5 s in vacuum.", "method": {"slab": "The slab was cut from the crystal at rev-vdW-DF2's lattice (a = 7.444, c = 5.105 Å), and is 7.7 Å thick, with its lowest 53% of atoms held and Si and Ti outermost. In rev-vdW-DF2 it had the lowest surface energy of 13 endings of 3 low-index faces that aren't polar, each in its smallest cell, at chemical potentials midway between those of the film's equilibria with its two neighbouring solids. It's a magnet in rev-vdW-DF2, with up to 0.3 μB on an atom, and the learned potentials that proposed its structures take no spin.", "dft": "Plane-wave PAW DFT in our DFT code. Each adsorbed fragment and each step was calculated alone on a slab about 11 to 14 Å wide. Learned potentials proposed poses and paths, and rev-vdW-DF2 gave the structures and the adsorbates' harmonic vibrations. r²SCAN+rVV10, optB88-vdW and RPBE are single points on those. optB88-vdW is close kin to rev-vdW-DF2, so their agreement shows little. RPBE has no dispersion, and can leave a molecule unbound on those structures, which acts as a false barrier to its landing, so its kinetics means little for bulky precursors. r²SCAN+rVV10 would make this slab a magnet, so for states with a moment it ran without spin, and rev-vdW-DF2's change with spin was added. ", "network": "The steps were listed by rule: the loss of each ligand, the scissions of small fragments, chosen transfers of H and of ligands, and the ways to volatile products. A step outside that list may be faster. A metal complex or silane that any of our cycles doses is taken only in the pose in which it lands, even where a step makes it on the face. Some have a form that is lower by 0.2 to about 2 eV, so such a step can be far too slow. No step here joins C* to C2*, which can matter. ", "rates": "Harmonic transition-state theory, on the adsorbates' own modes less a saddle's lowest, with those under 50 cm⁻¹ raised to that, and ideal gases with their full entropy. There's no tunnelling, and equivalent paths count once. Diffusion and a molecule's landing in its adsorbed state are assumed to have no barrier. An atom joins or leaves a solid, with no barrier, as a bare adatom. On a flat face a lone one usually lies well above the solid, so the last ligand may leave more easily at a real step or island. A metal atom can also do so with one of the face's O, as at a kink, and in a further run with one halogen. Either can give etching, which may or may not be real. Where DFT's layers of a compound film's own elements, or of Al or Zn, gather into islands, atoms also pass straight between those and the solids, which can speed etching as well as growth, though a step's values are a lone adatom's. Other atoms first have to leave theirs.", "simulation": "Our own mean-field rate equations, with 15 sites a nm² and nothing fitted to measurements, ran from the clean face for up to 100 cycles. Residues can go on building up for thousands, so even a growth that isn't marked as still changing may later fall, or stop. By-products never return, one with a metal, Si or B but no C or H leaves no faster than its vapour pressure in that functional allows (where it isn't also a reactant, and the calculated solids and 100 Pa of O2 can make it up; RPBE's is often many powers of ten above the others', and can give false etching), and the face keeps its structure. In a cycle, residues stay on top and block the face, and a solid that their chemical potentials favour is only noted. The precursor was also run by itself, on the steps that all its cycles on this face share, and once more with its metal's carbides, nitrides, oxides and phosphides free to grow and one atomic layer of the film within reach. Any carbon of its own can also become graphite, with no barrier, in a third such run, and in no other. In those three its own O, and its N except on a nitride, are crowded as its other fragments are. No other solid has a surface of its own, so the model can miss the growth of an oxide that ends a real window. The cycles ended sooner only where they repeated exactly, or were very slow to integrate. Any others are marked as still changing if their deposit varied by over 5% plus 0.005 atoms a nm² in the last 30, unless they swing. A swing's mean can depend on the time steps. The metal and each calculated compound of the film's two elements can grow, with no barrier to nucleation or to mixing, though a bare metal atom reaches a compound only through its pure solid, and one atomic layer of the earlier film can react in each cycle, or in the whole of a reactant's run by itself. Many windows rest on that depth. Si or B that nothing takes up stays adsorbed, so its dose limits itself by assumption. Bare foreign adatoms that are under 1e-20 a site name no solid, unless the face also holds islands of them, or bare carbon chains.", "crowding": "A fragment's binding weakens as in DFT's layers of it, or of one with the same two or more atoms other than H, and steeply beyond the densest, which a small cell can make too sharp for a large ligand. Any other, and NH3, is raised by the layer's spreading pressure times its van der Waals footprint, and if it's volatile by at most its binding. Any attraction in DFT's layers is left out, unless single atoms gather into islands. A gas with a calculated vapour pressure counts as volatile above 1e-4 Pa, a sharp switch that can itself start or stop the growth. Only this cycle's own layers lend their curves, so another cycle on this face may crowd the same fragment differently. A molecule that may lie on top of the layer takes almost no room, so one that evaporates slowly can pile up past a layer. A metal complex's saddle is raised as its reactants are, and any other by the mean of its two sides. There are no hydrogen bonds between unlike species, so NH3 and H2O are hindered too much. In 5678 of our rev-vdW-DF2 calculations of a fragment or a saddle in a layer of another, made after this rule was chosen, the mean rise was 0.52 eV, and 0.80 eV by this rule, whose mean error was 0.50 eV (77% of the rises' mean size). 40% of those layers were of O, CO, Cl or F, and 75% on pure metals. A full layer can jam, since a step's products need their whole size in it, which can give a false lack of growth. Growth can be very sensitive to those sizes: making one residue 7% smaller cut one cycle's a hundredfold, and giving fragments that differ only in H their own sizes, in place of one, moved some onsets by over 200 K, in several functionals alike. The model also assumes that H crowds only H, that bare metal atoms crowd only each other, that a co-reactant's own O, N, halogen, Si, B, Al or Zn species crowd only each other (but for O beside a halide or oxide precursor), and that all the rest crowd each other. In DFT's layers those groups do crowd each other. The assumption stands in for a real layer's defects and for reactions on top of it, so the groups' amounts can add up to more than a real face holds. One further run has a single group."}, "checks_against_measurements": ["This model missed our pass mark against published processes (70% of each outcome right, and temperatures within 50 K, better than guessing their median and 75% in order). So did an earlier version, whose cases guided its changes. It ran at its own doses, on flat faces, and is fitted to no case, but wasn't built blind to any. Growth counted, self-limited or not, at any temperature that the paper tried, unless one foreign solid stayed favoured. The figures are rev-vdW-DF2's. Its new cases are too few for a pass. Of 6 processes that grew the metal, it grew it in 3, but all of those are just old cases with one more dose. In 6 that grew an oxide or a nitride, it grew no metal, but nothing else either. For 7 precursors, its temperatures of decomposition were a mean 219 K from the published ones (42% of the absolute temperature; +162 K with its sign), or 120 K (23%; +40 K) if their carbon can become graphite, against 85 K for guessing their median. Many of the published ones are only upper bounds, and one is disputed. On the old cases, which are no test of the changes, it grew the metal in 19 of the 24 that did (RPBE in 4, and rev-vdW-DF2 in 2 if every adsorbate crowds every other), and wrongly in 3 of the 11 that didn't. It was off by 78 K (16%; +58 K) in 18 lowest reported temperatures of growth, against 47 K for guessing, and by 267 K (50%; +255 K) in 8 of decomposition, or 126 K (24%; +37 K) with graphite, against 86 K. Temperatures outside 50 to 650 °C count as those ends, and without graphite 9 of the 15 precursors didn't decompose below 650 °C. Most of the processes that grew the metal burn the ligands of Ru, Rh or Ir, and none confirms the model's growth from a chloride, or of a silicide or an aluminide.", "The model also missed our pass mark on published processes for Co, Cu, Ni, Pt, W and four nitrides, with no silicide or aluminide among them. They were listed beforehand, but the model was then changed after runs on closely related cycles, and a few weren't calculated. In rev-vdW-DF2 it grew the metal in 13 of 15 that did (7 if every adsorbate crowds every other, and 4 in RPBE), though two of those were only a Cu precursor's own decomposition. The count stayed at 13 until more of nitrogen's steps were added, which made it 14, but that came after these results had been seen, so the gain is no test. It grew the metal in just 2 of 12 more that had been set aside as poorer tests. It grew a conducting nitride in 2 of 10 that did, and only from 450 °C. Of 28 that gave an oxide, another nitride or nothing, it wrongly grew the conductor in 11 (4 with that crowding), and nothing in 14. With O₂ or O₃ as the only co-reactant, all 12 processes of Co, Cu, Ni and W really gave oxides, but it gave the metal in 7. It was off by a mean 122 K (23% of the absolute temperature; +89 K with its sign) in 11 lowest reported temperatures of growth, most of all on the nitrides, against 79 K for guessing their median. In 11 temperatures of decomposition, many only bounds and none on Cu or Ni, it was off by 264 K (51%; +264 K), or 135 K (26%; +84 K) with graphite, against 66 K. Those figures count as 650 °C the 2 that didn't grow below that, and the 7 that didn't decompose (1 with graphite).", "Against the tabulated enthalpies of 26 whole reactions of 12 precursors (halides, carbonyls and RuO₄), for each molecule of precursor, the mean absolute error was 1.57 eV (47% of the mean size) in rev-vdW-DF2, 1.59 (47%) in r²SCAN+rVV10, 1.94 (57%) in optB88-vdW and 1.76 (52%) in RPBE. Every one was too far uphill in every method, so the methods' spread doesn't show this error. VASP repeated three of them in all but RPBE, and was a further 0.05 to 0.36 eV uphill (2% to 13% of the error). In rev-vdW-DF2, 93 differences between them of over 0.3 eV (5.1 on average) were 15% off, and 95% had the right sign. So rev-vdW-DF2 missed our pass mark (0.5 eV and 15%). For 3 that burn two precursors' ligands, the mean absolute error was 5.53 eV (8.9% of the mean size) in rev-vdW-DF2, 4.46 (7.1%) in r²SCAN+rVV10, 5.67 (9.1%) in optB88-vdW and 4.88 (7.8%) in RPBE. So rev-vdW-DF2 missed our pass mark (the same).", "Against 15 barriers of small molecules on Ru, Rh, Ir and NiAl, derived from measurements (three are those of functionals that match molecular beams, one of them RPBE), the mean absolute error was 0.41 eV (46% of the mean size) in rev-vdW-DF2, 0.50 (55%) in r²SCAN+rVV10, 0.35 (39%) in optB88-vdW and 0.16 (18%) in RPBE. On average rev-vdW-DF2 put the 7 from the gas 0.56 eV (77%) too low, the 5 splittings on the surface 0.29 eV (31%) too low and the 3 recombinations 0.28 eV (22%) too high. In rev-vdW-DF2, 29 differences between them of over 0.2 eV (0.87 on average) were 58% off, and 86% had the right sign. So rev-vdW-DF2 missed our pass mark (0.2 eV and 25%, with differences under 50% off and 85% right in sign). RPBE met it. Trends between faces are barely tested. No measured case had a halogen, a precursor or a large ligand, or was on Mo or a silicide.", "Against 9 binding energies of H, O and small molecules on Ru, Rh and Ir, derived from measurements, the mean absolute error was 0.33 eV (29% of the mean size) in rev-vdW-DF2, 0.49 (43%) in r²SCAN+rVV10, 0.33 (29%) in optB88-vdW and 0.29 (25%) in RPBE. In rev-vdW-DF2, all of them were too strong. RPBE's error is mostly that of NH₃ and two alkanes, which it binds too weakly or not at all. In rev-vdW-DF2, 7 differences between them of over 0.2 eV (0.61 on average) were 25% off, and 100% had the right sign. So rev-vdW-DF2 missed our pass mark (0.2 eV and 25%, with differences under 50% off and 85% right in sign). Trends between faces are barely tested. No measured case had a halogen, a precursor or a large ligand, or was on Mo or a compound."], "this_network": {"fragments": 54, "steps": {"with a saddle": 71, "with no saddle on their lowest proposed path": 9, "with an estimated top": 6, "dropped, since a fragment of theirs falls apart by itself": 1}, "layers": 12}, "how_steps_are_given": "Each functional's list is the reaction energy and the barrier (electronic, in eV), and log10 of the rate constant per second at 200, 300 and 400 °C. All are for the bare face, and count from reactants that lie apart, so crowding changes them. A rate is the constant times each reactant's coverage, and a landing's is for one site at its dose's pressure. The bonds and the prefactor are rev-vdW-DF2's, and the prefactor goes with the electronic barrier at 300 °C. The lists of fastest steps rank only scissions, chosen transfers and desorption, and not additions or most other reverse steps, which may be faster.", "cycle": {"simulation": "rev-vdW-DF2's at 400 °C", "outcome": "etching, with solid TiC favoured; a dose converts or removes nearly all of the main solid within reach, so the amounts may depend on that assumed depth", "route": "A closed route for one unit of film, which doesn't run at any useful rate. It's pieced together from the commonest steps in any of that simulation's cycles, with a preference for taking up a co-reactant and for ordinary by-products. On balance this route takes up no H2.", "net": {"reaction": "5 Ti(CH3)Cl3(g) + 27 SiHCl3(g) → Ti5Si3(s) + 24 SiCl4(g) + 5/2 C2H4(g) + 16 H2(g)", "electronic energy, and free energy at 200, 300 and 400 °C with each gas at 1 bar, in eV": {"rev-vdW-DF2": [3.28, -0.25, -0.81, -1.38], "r²SCAN+rVV10": [3.86, 0.33, -0.23, -0.8], "optB88-vdW": [4.58, 1.05, 0.49, -0.08], "RPBE": [5.93, 2.4, 1.84, 1.27]}, "agreement": "The functionals disagree on the sign at 300 °C, where they differ by up to 2.65 eV, or 315% of its mean size.", "by_other_methods": {"about": "Enthalpy at 298 K, partly from measurement. The gases and the solid's free atoms are in each method, in Gaussians, with rev-vdW-DF2's vibrations. The atoms condense by their elements' measured enthalpies of sublimation (CRC Handbook, 2000), and a compound forms from its elements in rev-vdW-DF2. It has no spin–orbit coupling, whose lowering of a heavy atom would put deposition further downhill. No rate or simulation uses it. Against the tabulated enthalpies of 12 reductions of gaseous halides and oxides by H₂, the mean absolute error was 0.46 eV (20% of the mean size) in ωB97M-V, 0.55 (23%) in ωB97M(2) and 0.35 (15%) in CCSD(T). So ωB97M-V missed our pass mark (0.5 eV and 15%). On the 26 reactions by which the slabs' methods were checked, the mean absolute error was 0.72 eV (21% of the mean size) in ωB97M-V, 0.85 (25%) in ωB97M(2) and 0.32 (9.4%) in CCSD(T). On the 3 that burn ligands, the mean absolute error was 1.68 eV (2.7% of the mean size) in ωB97M-V, 1.68 (2.7%) in ωB97M(2) and 0.32 (2.1%) in CCSD(T) (on the 1 that gave a value). No scored case had Rh or Ir.", "enthalpy_at_25_°C_eV": {"CCSD(T)": 0.42, "ωB97M-V": -1.83, "ωB97M(2)": -0.11}}}, "doses": [{"dose": "Ti(CH3)Cl3", "sum": "8 Ti5Si4(s) + 5 Ti(CH3)Cl3(g) → 9 Ti5Si3(s) + 5 SiCl3* + 5/2 C2H4(g) + 5 H*", "steps": [{"step": "Ti(CH3)Cl3(g) → Ti(CH3)Cl3*", "times": "5", "rev-vdW-DF2": [-2.87, 0.0, 3.8, 3.8, 3.7], "r²SCAN+rVV10": [-3.0, 0.0, 3.8, 3.8, 3.7], "optB88-vdW": [-2.83, 0.0, 3.8, 3.8, 3.7], "RPBE": [-1.39, 0.0, 3.8, 3.8, 3.7]}, {"step": "Ti(CH3)Cl3* → Ti(CH2)Cl3* + H*", "times": "5", "rev-vdW-DF2": [-1.27, 0.4, 9.8, 10.2, 10.5], "r²SCAN+rVV10": [-1.3, 0.48, 9.0, 9.5, 9.9], "optB88-vdW": [-1.22, 0.49, 8.9, 9.5, 9.9], "RPBE": [-0.76, 0.86, 4.9, 6.2, 7.1], "bonds_at_the_saddle": "C–H 1.56 Å", "log10_prefactor": 13.8}, {"step": "Ti(CH2)Cl3* → TiCl3* + CH2*", "times": "5", "rev-vdW-DF2": [-1.33, 0.14, 11.7, 12.0, 12.2], "r²SCAN+rVV10": [-1.39, 0.16, 11.5, 11.9, 12.1], "optB88-vdW": [-1.25, 0.11, 12.0, 12.3, 12.5], "RPBE": [-1.37, 0.0, 13.0, 13.1, 13.1], "bonds_at_the_saddle": "Ti–C 2.77 Å", "log10_prefactor": 13.3}, {"step": "TiCl3* → TiCl2* + Cl*", "times": "5", "rev-vdW-DF2": [-0.57, 0.37, 8.7, 9.4, 9.8], "r²SCAN+rVV10": [-0.56, 0.42, 8.2, 8.9, 9.5], "optB88-vdW": [-0.53, 0.37, 8.7, 9.4, 9.8], "RPBE": [-0.45, 0.43, 8.0, 8.8, 9.4], "bonds_at_the_saddle": "Ti–Cl 2.91 Å", "log10_prefactor": 12.6}, {"step": "TiCl2* → TiCl* + Cl*", "times": "5", "rev-vdW-DF2": [-0.51, 0.35, 9.0, 9.6, 10.1], "r²SCAN+rVV10": [-0.51, 0.39, 8.6, 9.3, 9.8], "optB88-vdW": [-0.47, 0.33, 9.1, 9.7, 10.2], "RPBE": [-0.37, 0.38, 8.7, 9.4, 9.8], "bonds_at_the_saddle": "Ti–Cl 2.83 Å", "log10_prefactor": 12.7}, {"step": "Ti5Si4(s) → Ti5Si3(s) + Si*", "times": "8", "reaction_energy_eV": {"rev-vdW-DF2": 0.73, "r²SCAN+rVV10": 0.78, "optB88-vdW": 0.71, "RPBE": 0.79}}, {"step": "TiCl* → Ti* + Cl*", "times": "5", "rev-vdW-DF2": [-0.4, 0.46, 7.8, 8.6, 9.2], "r²SCAN+rVV10": [-0.39, 0.51, 7.3, 8.2, 8.9], "optB88-vdW": [-0.36, 0.46, 7.8, 8.6, 9.2], "RPBE": [-0.2, 0.54, 7.0, 8.0, 8.7], "bonds_at_the_saddle": "Ti–Cl 2.94 Å", "log10_prefactor": 12.7}, {"step": "2 CH2* → C2H4*", "times": "5/2", "rev-vdW-DF2": [0.51, 1.75, -7.0, -3.7, -1.3], "r²SCAN+rVV10": [0.52, 1.85, -8.0, -4.5, -2.1], "optB88-vdW": [0.42, 1.67, -6.2, -3.0, -0.8], "RPBE": [0.17, 1.54, -4.8, -1.8, 0.2], "bonds_at_the_saddle": "C–C 2.28 Å", "log10_prefactor": 11.7}, {"step": "C2H4* → C2H4(g)", "times": "5/2", "rev-vdW-DF2": [1.95, 1.95, -3.6, 0.0, 2.5], "r²SCAN+rVV10": [2.11, 2.11, -5.4, -1.5, 1.2], "optB88-vdW": [1.86, 1.86, -2.7, 0.7, 3.1], "RPBE": [1.07, 1.07, 5.8, 7.7, 9.1], "log10_prefactor": 17.1}, {"step": "Cl* + Si* → SiCl*", "times": "5", "rev-vdW-DF2": [1.47, 1.53, -2.9, -0.1, 1.9], "r²SCAN+rVV10": [1.6, 1.68, -4.5, -1.4, 0.8], "optB88-vdW": [1.46, 1.49, -2.5, 0.3, 2.2], "RPBE": [1.27, 1.33, -0.8, 1.6, 3.4], "bonds_at_the_saddle": "Si–Cl 2.59 Å", "log10_prefactor": 13.3}, {"step": "SiCl* + Cl* → SiCl2*", "times": "5", "rev-vdW-DF2": [0.86, 1.5, -3.2, -0.4, 1.5], "r²SCAN+rVV10": [0.87, 1.5, -3.3, -0.5, 1.5], "optB88-vdW": [0.82, 1.42, -2.3, 0.3, 2.1], "RPBE": [0.66, 1.11, 0.9, 3.0, 4.5], "bonds_at_the_saddle": "Si–Cl 3.13 Å", "log10_prefactor": 12.7}, {"step": "SiCl2* + Cl* → SiCl3*", "times": "5", "rev-vdW-DF2": [1.49, 2.11, -9.3, -5.4, -2.6], "r²SCAN+rVV10": [1.47, 2.27, -11.0, -6.7, -3.8], "optB88-vdW": [1.48, 2.07, -8.8, -5.0, -2.3], "RPBE": [1.27, 1.94, -7.4, -3.8, -1.3], "bonds_at_the_saddle": "Si–Cl 3.09 Å", "log10_prefactor": 13.2}, {"step": "Ti* → Ti(s)", "times": "5", "reaction_energy_eV": {"rev-vdW-DF2": 0.0, "r²SCAN+rVV10": -0.03, "optB88-vdW": -0.03, "RPBE": 0.03}}, {"step": "5/3 Ti(s) + Si* → 1/3 Ti5Si3(s)", "times": "3", "reaction_energy_eV": {"rev-vdW-DF2": -1.81, "r²SCAN+rVV10": -2.02, "optB88-vdW": -1.73, "RPBE": -1.91}}]}, {"dose": "SiHCl3", "sum": "8 Ti5Si3(s) + 27 SiHCl3(g) + 5 SiCl3* + 5 H* → 8 Ti5Si4(s) + 24 SiCl4(g) + 16 H2(g)", "steps": [{"step": "SiHCl3(g) → SiHCl3*", "times": "27", "rev-vdW-DF2": [-2.62, 0.0, 4.8, 4.8, 4.8], "r²SCAN+rVV10": [-2.68, 0.0, 4.8, 4.8, 4.8], "optB88-vdW": [-2.58, 0.0, 4.8, 4.8, 4.8], "RPBE": [-1.41, 0.0, 4.8, 4.8, 4.8]}, {"step": "SiHCl3* → SiCl3* + H*", "times": "27", "rev-vdW-DF2": [-1.44, 0.3, 9.7, 10.2, 10.6], "r²SCAN+rVV10": [-1.54, 0.3, 9.7, 10.2, 10.6], "optB88-vdW": [-1.39, 0.33, 9.4, 10.0, 10.3], "RPBE": [-1.26, 0.35, 9.2, 9.8, 10.2], "bonds_at_the_saddle": "Si–H 2.09 Å", "log10_prefactor": 12.9}, {"step": "SiCl3* → SiCl2* + Cl*", "times": "8", "rev-vdW-DF2": [-1.49, 0.63, 6.4, 7.5, 8.3], "r²SCAN+rVV10": [-1.47, 0.8, 4.5, 6.0, 7.0], "optB88-vdW": [-1.48, 0.59, 6.8, 7.8, 8.6], "RPBE": [-1.27, 0.67, 5.9, 7.2, 8.0], "bonds_at_the_saddle": "Si–Cl 3.09 Å", "log10_prefactor": 13.0}, {"step": "SiCl2* → SiCl* + Cl*", "times": "8", "rev-vdW-DF2": [-0.86, 0.64, 6.3, 7.5, 8.3], "r²SCAN+rVV10": [-0.87, 0.63, 6.3, 7.5, 8.3], "optB88-vdW": [-0.82, 0.59, 6.7, 7.8, 8.6], "RPBE": [-0.66, 0.44, 8.3, 9.1, 9.7], "bonds_at_the_saddle": "Si–Cl 3.13 Å", "log10_prefactor": 13.1}, {"step": "SiCl* → Cl* + Si*", "times": "8", "rev-vdW-DF2": [-1.47, 0.06, 11.9, 12.0, 12.0], "r²SCAN+rVV10": [-1.6, 0.08, 11.6, 11.8, 11.9], "optB88-vdW": [-1.46, 0.03, 12.1, 12.2, 12.2], "RPBE": [-1.27, 0.06, 11.9, 12.0, 12.0], "bonds_at_the_saddle": "Si–Cl 2.59 Å", "log10_prefactor": 12.5}, {"step": "SiCl3* + Cl* → SiCl4*", "times": "24", "rev-vdW-DF2": [2.46, 2.48, -13.1, -8.5, -5.3], "r²SCAN+rVV10": [2.62, 2.65, -15.0, -10.1, -6.6], "optB88-vdW": [2.39, 2.4, -12.3, -7.8, -4.7], "RPBE": [2.21, 2.21, -10.3, -6.2, -3.3], "bonds_at_the_saddle": "Cl–Si 2.79 Å", "log10_prefactor": 13.2}, {"step": "SiCl4* → SiCl4(g)", "times": "24", "rev-vdW-DF2": [2.35, 2.35, -8.3, -4.1, -1.2], "r²SCAN+rVV10": [2.31, 2.31, -7.9, -3.8, -0.9], "optB88-vdW": [2.35, 2.35, -8.2, -4.1, -1.1], "RPBE": [0.93, 0.93, 6.8, 8.4, 9.4], "log10_prefactor": 16.6}, {"step": "2 H* → H2*", "times": "16", "rev-vdW-DF2": [2.3, 2.41, -12.1, -7.6, -4.4], "r²SCAN+rVV10": [2.49, 2.59, -14.1, -9.2, -5.8], "optB88-vdW": [2.28, 2.4, -12.1, -7.5, -4.4], "RPBE": [2.16, 2.29, -10.9, -6.5, -3.5], "bonds_at_the_saddle": "H–H 0.84 Å", "log10_prefactor": 13.6}, {"step": "H2* → H2(g)", "times": "16", "rev-vdW-DF2": [0.38, 0.38, 10.9, 11.4, 11.8], "r²SCAN+rVV10": [0.42, 0.42, 10.5, 11.1, 11.5], "optB88-vdW": [0.36, 0.36, 11.2, 11.7, 12.0], "RPBE": [0.17, 0.17, 13.0, 13.1, 13.1], "log10_prefactor": 14.8}, {"step": "Ti5Si3(s) + Si* → Ti5Si4(s)", "times": "8", "reaction_energy_eV": {"rev-vdW-DF2": -0.73, "r²SCAN+rVV10": -0.78, "optB88-vdW": -0.71, "RPBE": -0.79}}]}]}, "competing_reactions": {"fastest_steps_of_each_reactant_and_ligand": {"Ti(CH3)Cl3*": [{"step": "Ti(CH3)Cl3* → Ti(CH3)Cl2* + Cl*, with no saddle by assumption", "note": "Many starts of Ti(CH3)Cl3* fell apart as they relaxed on the learned potential PET-MAD, so the simulation lets it split and rejoin with no saddle, beside any path that has one. DFT didn't test that.", "reaction_energy_eV": {"rev-vdW-DF2": -1.91, "r²SCAN+rVV10": -1.98, "optB88-vdW": -1.83, "RPBE": -1.64}}, {"step": "Ti(CH3)Cl3* → TiCl3* + CH3*", "rev-vdW-DF2": [-1.97, 0.21, 11.5, 11.8, 12.0], "r²SCAN+rVV10": [-2.03, 0.27, 10.9, 11.3, 11.6], "optB88-vdW": [-1.88, 0.24, 11.2, 11.6, 11.8], "RPBE": [-1.68, 0.58, 7.6, 8.6, 9.3], "bonds_at_the_saddle": "Ti–C 2.82 Å", "log10_prefactor": 13.7}, {"step": "Ti(CH3)Cl3* → Ti(CH3)Cl2* + Cl*", "rev-vdW-DF2": [-1.91, 0.13, 11.5, 11.7, 11.9], "r²SCAN+rVV10": [-1.98, 0.13, 11.4, 11.7, 11.8], "optB88-vdW": [-1.83, 0.13, 11.5, 11.7, 11.9], "RPBE": [-1.64, 0.17, 11.1, 11.4, 11.6], "bonds_at_the_saddle": "Ti–Cl 2.68 Å", "log10_prefactor": 12.8}, {"step": "Ti(CH3)Cl3* → Ti(CH3)Cl3(g)", "rev-vdW-DF2": [2.87, 2.87, -11.3, -6.2, -2.6], "r²SCAN+rVV10": [3.0, 3.0, -12.7, -7.4, -3.6], "optB88-vdW": [2.83, 2.83, -10.8, -5.8, -2.3], "RPBE": [1.39, 1.39, 4.5, 6.9, 8.5], "log10_prefactor": 19.1}], "SiHCl3*": [{"step": "SiHCl3* → SiHCl2* + Cl*", "rev-vdW-DF2": [-1.95, 0.05, 12.3, 12.4, 12.5], "r²SCAN+rVV10": [-2.05, 0.11, 11.7, 11.9, 12.1], "optB88-vdW": [-1.89, 0.02, 12.7, 12.7, 12.8], "RPBE": [-1.64, 0.17, 11.0, 11.3, 11.6], "bonds_at_the_saddle": "Cl–Si 2.46 Å", "log10_prefactor": 12.9}, {"step": "SiHCl3* → SiCl3* + H*", "values": "as above"}, {"step": "SiHCl3* → SiHCl3(g)", "rev-vdW-DF2": [2.62, 2.62, -10.5, -5.7, -2.4], "r²SCAN+rVV10": [2.68, 2.68, -11.1, -6.3, -2.9], "optB88-vdW": [2.58, 2.58, -10.0, -5.3, -2.1], "RPBE": [1.41, 1.41, 2.5, 4.9, 6.6], "log10_prefactor": 17.3}], "H2*": [{"step": "H2* → 2 H*", "rev-vdW-DF2": [-2.3, 0.1, 11.6, 11.7, 11.8], "r²SCAN+rVV10": [-2.49, 0.1, 11.6, 11.8, 11.9], "optB88-vdW": [-2.28, 0.12, 11.4, 11.6, 11.7], "RPBE": [-2.16, 0.12, 11.4, 11.6, 11.7], "bonds_at_the_saddle": "H–H 0.84 Å", "log10_prefactor": 12.7}, {"step": "H2* → H2(g)", "values": "as above"}, {"step": "H2* + Cl* → HCl* + H*", "note": "Its top isn't a converged saddle, but is held where a learned potential's was.", "rev-vdW-DF2": [1.39, 1.59, -3.3, -0.6, 1.4], "r²SCAN+rVV10": [1.4, 1.61, -3.5, -0.7, 1.2], "optB88-vdW": [1.4, 1.6, -3.5, -0.7, 1.3], "RPBE": [1.17, 1.42, -1.5, 1.0, 2.7], "log10_prefactor": 13.4}], "CH3*": [{"step": "CH3* → CH2* + H*", "rev-vdW-DF2": [-0.64, 1.09, 3.4, 5.2, 6.5], "r²SCAN+rVV10": [-0.66, 1.12, 3.1, 4.9, 6.2], "optB88-vdW": [-0.59, 1.14, 2.8, 4.7, 6.1], "RPBE": [-0.45, 1.13, 2.9, 4.8, 6.1], "bonds_at_the_saddle": "C–H 1.54 Å", "log10_prefactor": 14.8}, {"step": "CH3* → CH3(g)", "rev-vdW-DF2": [3.22, 3.22, -16.3, -10.5, -6.4], "r²SCAN+rVV10": [3.15, 3.15, -15.5, -9.9, -5.9], "optB88-vdW": [3.12, 3.12, -15.3, -9.7, -5.7], "RPBE": [2.5, 2.5, -8.7, -4.2, -1.1], "log10_prefactor": 17.8}]}, "the_precursor_alone": {"about": "One dose and purge of the precursor on the clean face at 400 °C, in rev-vdW-DF2's simulation.", "gases_given_off_less_taken_up_per_nm2": {"Ti(CH3)Cl3(g)": -32, "TiCl3(g)": 21, "CH3(g)": 16, "H2(g)": 14, "TiCl4(g)": 8.2, "C2H2(g)": 0.33, "C2H4(g)": 0.21}, "left_on_each_nm2": {"C2H2*": 6.5, "Ti*": 2.7, "H*": 2.2, "C*": 0.73, "C2*": 0.14}, "doubt": "For its gases to leave at 400 °C, the model's crowding has to weaken their binding: TiCl3's by at least 1.8 eV and C2H2's by at least 1.9 eV. On a real face they may stay, or react in another way.", "one_of_its_routes": "Ti(CH3)Cl3(g) → TiCl3(g) + CH3(g)", "steps": [{"step": "Ti(CH3)Cl3(g) → Ti(CH3)Cl3*", "values": "as above"}, {"step": "Ti(CH3)Cl3* → TiCl3* + CH3*", "values": "as above"}, {"step": "TiCl3* → TiCl3(g)", "rev-vdW-DF2": [4.34, 4.34, -27.5, -19.6, -14.1], "r²SCAN+rVV10": [4.35, 4.35, -27.6, -19.7, -14.2], "optB88-vdW": [4.25, 4.25, -26.5, -18.8, -13.4], "RPBE": [2.93, 2.93, -12.5, -7.3, -3.6], "log10_prefactor": 18.5}, {"step": "CH3* → CH3(g)", "values": "as above"}]}, "by_thermodynamics": {"about": "Each reactant's most favourable overall reaction by itself or with the film, whatever its rate, among the calculated solids and this network's gases, by rev-vdW-DF2's free energy at 300 °C.", "Ti(CH3)Cl3": {"reaction": "12/5 Ti5Si3(s) + Ti(CH3)Cl3(g) → 9/5 Ti5Si4(s) + 3/2 TiCl2(s) + 3/2 TiH2(s) + TiC(s)", "electronic energy, and free energy at 200, 300 and 400 °C with each gas at 1 bar, in eV": {"rev-vdW-DF2": [-3.57, -2.24, -1.94, -1.65], "r²SCAN+rVV10": [-3.65, -2.32, -2.02, -1.72], "optB88-vdW": [-3.82, -2.49, -2.19, -1.9], "RPBE": [-0.8, 0.52, 0.82, 1.12]}, "agreement": "The functionals disagree on the sign at 300 °C, where they differ by up to 3.01 eV, or 173% of its mean size."}, "SiHCl3": {"reaction": "13/5 Ti5Si3(s) + SiHCl3(g) → 11/5 Ti5Si4(s) + 3/2 TiCl2(s) + 1/2 TiH2(s)", "electronic energy, and free energy at 200, 300 and 400 °C with each gas at 1 bar, in eV": {"rev-vdW-DF2": [-3.47, -2.26, -2.03, -1.79], "r²SCAN+rVV10": [-3.56, -2.35, -2.11, -1.88], "optB88-vdW": [-3.7, -2.49, -2.25, -2.01], "RPBE": [-1.54, -0.33, -0.09, 0.15]}, "agreement": "The functionals agree on the sign at 300 °C, where they differ by up to 2.16 eV, or 133% of its mean size."}, "H2": "none"}, "decomposition_in_the_gas": {"method": "Single points in Gaussian bases in our DFT code, on PBE0-D3(BJ) structures, for the single steps that a search with the learned potential OrbMol-v2 found likeliest. Saddles have transition-state theory's rates, and bonds that break without one a ceiling, from rejoining at every collision. The rates are for 10 Pa of the vapour in 100 Pa of N2, and are forward ones alone, so less is lost where the products rejoin. Surfaces, chains and routes of several steps aren't counted, and can be far faster. Against 5 measured rates of silanes' and aluminium alkyls' eliminations at high pressure, the rates were off by a mean factor of 18.1 in ωB97M-V, 19.8 in PBE0-D3(BJ) and 86.0 in r²SCAN-D4. As free-energy barriers, in ωB97M-V, 8 differences between them of over 0.2 eV (0.68 on average) were 29% off, and 100% had the right sign. So ωB97M-V missed our pass mark (tenfold, with differences under 50% off and 85% right in sign). No transition metal's rate was checked, nor the slowing at low pressure. These rates aren't in the simulation.", "Ti(CH3)Cl3": {"fastest_at_400_°C": "Ti(CH3)Cl3 → TiCl3 + CH3", "log10 of a ceiling on the calculated channels' forward rate per second at 200, 300 and 400 °C": {"ωB97M-V": [-5.4, -1.9, 0.3], "PBE0-D3(BJ)": [-5.9, -2.3, 0.0], "r²SCAN-D4": [-7.2, -3.2, -0.7], "ωB97M(2)": [-7.0, -3.1, -0.6], "CCSD(T)": [-7.2, -3.2, -0.7]}}, "SiHCl3": {"fastest_at_400_°C": "SiHCl3 → SiCl2 + HCl", "log10 of the calculated channels' forward rate per second at 200, 300 and 400 °C": {"ωB97M-V": [-18.0, -12.5, -8.6], "PBE0-D3(BJ)": [-16.2, -11.0, -7.4], "r²SCAN-D4": [-15.6, -10.5, -7.0], "ωB97M(2)": [-18.8, -13.1, -9.2], "CCSD(T)": [-18.4, -12.8, -8.9]}}, "H2": {"fastest_at_400_°C": "H2 → 2 H", "log10 of a ceiling on the calculated channels' forward rate per second at 200, 300 and 400 °C": {"ωB97M-V": [-39.8, -31.6, -25.8], "PBE0-D3(BJ)": [-38.0, -30.1, -24.5], "r²SCAN-D4": [-39.4, -31.3, -25.6], "ωB97M(2)": [-39.8, -31.6, -25.8], "CCSD(T)": [-40.2, -31.9, -26.1]}}}}, "simulated_growth": {"about": "Simulated every 25 °C. Growth is the metal's atoms a nm² in the last cycle, and counts from 0.15. It's unlimited, as in chemical vapour deposition, if it's over 30 or if a dose of the precursor by itself still deposits over a quarter as much after 200 to 1,900 s of it, on the shared steps, which lack any traps or routes that this cycle's add. That deposit may then still be changing, by tenfold or more. What one reactant deposits otherwise is named at about that share, and etching is a net loss of the metal. Such rates assume an endless supply of gas. Self-limited growth needn't be saturated, since the cycle may clear the residues that stop a reactant by itself. A window is where growth is self-limited, the metal's share of the deposit is within 9 at.% of the film's, the precursor doesn't go on depositing with its residues, and no foreign solid is named. One is named only if it's favoured at the end of every dose (in unlimited growth, of the precursor's), among the elements and the incomplete set of compounds, nearly all binary, that were calculated. The face also has to hold over one atom a nm² of each of its foreign elements, even if only in whole ligands, so a solid may be favoured within a window too. Of several, the one that gains most for each of its atoms is named, though another may be more stable. Wherever growth passed those tests as self-limited, up to five cycles were also run with the precursor's dose 100 times as long, and likewise with that of any co-reactant with Al or Zn. The precursor's part of a deposit is its metal, and that co-reactant's is all the rest. Unless that part was then under 4.5 atoms a nm², or under 7.5 times the usual growth, whole runs followed with the dose 10 and 100 times as long, and one that swings gives its mean. A rise from one length to the next is steep if each usual dose's length adds over 0.15 atoms a nm², and over a quarter of the usual growth. Growth doesn't count as self-limited where that part passes 45 atoms a nm² (80 for the precursor on a metal, with a co-reactant of Si or B, or with one of Al or Zn where the precursor alone deposits under 0.15) with or after a steep rise, even if it then levels off. Where the hundredfold dose gave under 45, but over 13.5 and over 22.5 times the usual growth, a dose 1,000 times as long was run too, which counts only if its own rise is steep. All those runs start from the clean face, which a longer dose can poison sooner, so a rise can be missed. The amounts are given up to 400 °C, and not for the further runs. All four functionals put every checked deposition from a halide, a carbonyl or RuO4 too far uphill, by about half of its enthalpy's mean size, so a lack of growth, or etching, may be false even where they agree.", "doubt": "Any metal from the precursor by itself grows at this compound face's rates, though it would soon cover the face, so such growth may be false. The precursor's carbon has no sink in the model's main runs, so any that stays shuts the face, and limits the growth by assumption. A lack of deposition by the precursor alone, or a window's upper end, is therefore no sign that it's stable. In the other limit, if its carbon can also become graphite with no barrier, which may be too easy, the precursor alone first goes on depositing at 425 °C in rev-vdW-DF2. Only bare C atoms and chains become graphite, so any other fragments can jam the face, and delay that by over 100 K. TiCl3 leaves as fast as its vapour pressure in the model allows at 200 °C in r²SCAN+rVV10. That rate is an upper bound, and the pressure can be several powers of ten off, so any etching, onset or end of growth there is unsure. In rev-vdW-DF2 at 350 to 400 °C a dose converts or removes nearly all of the main solid in the one layer within reach, so with a deeper reach it might go on. Near or below the simulated amounts of C*, DFT's layers rebuild the face or react, so their saturation is unsure, and a real face may go on reacting.", "rev-vdW-DF2": {"outcomes": {"50 to 275 °C": "no growth of Ti5Si3, with solid TiC favoured", "300 to 325 °C": "etching, with solid TiC favoured", "350 to 400 °C": "etching, with solid TiC favoured; a dose converts or removes nearly all of the main solid within reach, so the amounts may depend on that assumed depth", "425 to 500 °C": "etching, with solid C favoured; a dose converts or removes nearly all of the main solid within reach, so the amounts may depend on that assumed depth", "525 to 650 °C": "etching, with solid C favoured; a dose converts or removes nearly all of the main solid within reach, so the amounts may depend on that assumed depth; the precursor by itself deposits more if its residues can form Ti2C"}, "°C": [100, 150, 200, 250, 300, 350, 400], "Ti in a cycle": [0, 0, 0, -0.012, -0.2, -5.9, -7.2], "Si in a cycle": [0, 0, 0, -0.0073, -0.12, -3.5, -4.3], "Ti from the precursor alone, with no sink for its carbon": [0, 0, 0, 0, 0, 0, 0], "Ti from the precursor alone, if its residues can form solids, and its carbon graphite, with no barrier": [0, 0, 0, 0, 0, 0, 0.073], "still_changing_in_the_last_cycle": "375 to 400 °C", "where_the_film_loses_almost_only_Si,_which_can't_last": "225 °C", "C left in broken ligands by its first dose": [2.2, 2.2, 2.8, 8.7, 9.1, 9.7, 14], "at_275_°C_where_the_cycles_give_no_growth": {"left_on_each_nm2": {"CH2*": 4.3, "C2H2*": 4.0, "H*": 3.4, "SiCl3*": 3.1}}}, "r²SCAN+rVV10": {"outcomes": {"50 to 150 °C": "no growth of Ti5Si3, with solid TiC favoured", "175 to 200 °C": "no growth of Ti5Si3, with solid C favoured", "225 to 375 °C": "no growth of Ti5Si3, with solid TiC favoured", "400 to 475 °C": "etching, with solid TiC favoured", "500 to 525 °C": "etching, with solid C favoured; a dose converts or removes nearly all of the main solid within reach, so the amounts may depend on that assumed depth; the precursor by itself deposits more if its residues can form TiC", "550 °C": "etching, with solid C favoured; a dose converts or removes nearly all of the main solid within reach, so the amounts may depend on that assumed depth; the precursor by itself deposits more if its residues can form Ti8C5", "575 to 625 °C": "etching, with solid C favoured; a dose converts or removes nearly all of the main solid within reach, so the amounts may depend on that assumed depth; the precursor by itself deposits more if its residues can form Ti2C", "650 °C": "etching, with solid C favoured; a dose converts or removes nearly all of the main solid within reach, so the amounts may depend on that assumed depth; the precursor by itself deposits more if its residues can form Ti8C5"}, "°C": [100, 150, 200, 250, 300, 350, 400], "Ti in a cycle": [0, 0, 0, 0, -0.0058, -0.026, -0.36], "Si in a cycle": [0, 0, 0, 0, 0, -0.016, -0.22], "Ti from the precursor alone, with no sink for its carbon": [0, 0, 0, 0, 0, 0, 0], "Ti from the precursor alone, if its residues can form solids, and its carbon graphite, with no barrier": [0, 0, 0, 0, 0, 0, 0.0063], "still_changing_in_the_last_cycle": "425 to 475 °C", "C left in broken ligands by its first dose": [2.2, 2.2, 2.3, 6.1, 9.0, 9.2, 9.8], "at_375_°C_where_the_cycles_give_no_growth": {"left_on_each_nm2": {"C2H2*": 7.7, "SiCl3*": 2.6, "H*": 2.4, "SiCl2*": 0.71}}}, "optB88-vdW": {"outcomes": {"50 to 250 °C": "no growth of Ti5Si3, with solid TiC favoured", "275 to 300 °C": "etching, with solid TiC favoured", "325 °C": "etching, with solid TiC favoured; a dose converts or removes nearly all of the main solid within reach, so the amounts may depend on that assumed depth", "350 °C": "etching, with solid C favoured; a dose converts or removes nearly all of the main solid within reach, so the amounts may depend on that assumed depth", "375 to 400 °C": "etching, with solid C favoured; a dose converts or removes nearly all of the main solid within reach, so the amounts may depend on that assumed depth; the precursor by itself deposits more if its residues can form Ti2C", "425 to 650 °C": "etching, with solid C favoured; a dose converts or removes nearly all of the main solid within reach, so the amounts may depend on that assumed depth; the precursor by itself deposits more if its residues can form Ti8C5"}, "°C": [100, 150, 200, 250, 300, 350, 400], "Ti in a cycle": [0, 0, 0, -0.088, -1.0, -9.4, -9.4], "Si in a cycle": [0, 0, 0, -0.053, -0.6, -5.6, -5.6], "Ti from the precursor alone, with no sink for its carbon": [0, 0, 0, 0, 0, 0, 0.015], "the same if its residues can form solids": [0, 0, 0, 0, 0, 0, 0.95], "Ti from the precursor alone, if its residues can form solids, and its carbon graphite, with no barrier": [0, 0, 0, 0, 0, 0, 0.93], "still_changing_in_the_last_cycle": "200 °C", "C left in broken ligands by its first dose": [2.2, 2.2, 2.8, 9.2, 9.1, 9.8, 13], "at_250_°C_where_the_cycles_give_no_growth": {"left_on_each_nm2": {"CH2*": 6.7, "H*": 3.5, "SiCl3*": 3.0, "C2H2*": 2.1}}}, "RPBE": {"outcomes": {"50 to 175 °C": "no growth of Ti5Si3", "200 to 250 °C": "etching", "275 to 300 °C": "etching; a dose converts or removes nearly all of the main solid within reach, so the amounts may depend on that assumed depth", "325 °C": "etching; a dose converts or removes nearly all of the main solid within reach, so the amounts may depend on that assumed depth; the precursor by itself deposits more if its residues can form Ti2C", "350 to 375 °C": "etching; a dose converts or removes nearly all of the main solid within reach, so the amounts may depend on that assumed depth; the precursor by itself deposits more if its residues can form Ti8C5", "400 °C": "etching; a dose converts or removes nearly all of the main solid within reach, so the amounts may depend on that assumed depth; the precursor by itself deposits more if its residues can form TiC", "425 to 650 °C": "etching; a dose converts or removes nearly all of the main solid within reach, so the amounts may depend on that assumed depth"}, "°C": [100, 150, 200, 250, 300, 350, 400], "Ti in a cycle": [0, -0.047, -0.42, -3.4, -9.4, -9.4, -9.4], "Si in a cycle": [0, -0.028, -0.26, -2.0, -5.6, -5.6, -5.6], "Ti from the precursor alone, with no sink for its carbon": [0, 0, 0, 0, 0.03, 0, 0], "the same if its residues can form solids": [0, 0, 0, 0, 0.038, 2.4, 7.6], "Ti from the precursor alone, if its residues can form solids, and its carbon graphite, with no barrier": [0, 0, 0, 0, 0.038, 2.4, 7.6], "still_changing_in_the_last_cycle": "250 °C", "C left in broken ligands by its first dose": [2.2, 2.4, 2.8, 5.1, 7.8, 4.4, 2.1], "at_175_°C_where_the_cycles_give_no_growth": {"left_on_each_nm2": {"C2H2*": 3.6, "CH2*": 3.0, "H*": 2.2, "SiCl3*": 1.5}}}, "rev-vdW-DF2, if every adsorbate crowds every other": {"50 to 225 °C": "no growth of Ti5Si3, with solid TiC favoured", "250 °C": "self-limited growth, with solid TiC favoured", "275 to 300 °C": "unlimited growth, with solid TiC favoured", "325 to 400 °C": "unlimited growth, off the film's composition, with solid TiC favoured", "425 to 500 °C": "etching, with solid C favoured; a dose converts or removes nearly all of the main solid within reach, so the amounts may depend on that assumed depth; the precursor by itself deposits more if its residues can form Ti2C", "525 to 550 °C": "unlimited growth, off the film's composition, with solid TiC favoured; the precursor by itself deposits more if its residues can form Ti2C", "575 °C": "unlimited growth, with solid TiC favoured; the precursor by itself deposits more if its residues can form Ti2C", "600 °C": "unlimited growth, off the film's composition, with solid TiC favoured; the precursor by itself deposits more if its residues can form Ti2C", "625 °C": "unlimited growth, with solid TiC favoured; the precursor by itself deposits more if its residues can form Ti2C", "650 °C": "unlimited growth, off the film's composition, with solid TiC favoured; the precursor by itself deposits more if its residues can form Ti2C"}, "rev-vdW-DF2, if a metal atom can join or leave the film with one halogen, as at a kink": {"50 to 125 °C": "no growth of Ti5Si3, with solid TiC favoured", "150 to 225 °C": "no growth of Ti5Si3, with solid C favoured", "250 to 275 °C": "no growth of Ti5Si3, with solid TiC favoured", "300 to 325 °C": "etching, with solid TiC favoured", "350 to 400 °C": "etching, with solid TiC favoured; a dose converts or removes nearly all of the main solid within reach, so the amounts may depend on that assumed depth", "425 to 500 °C": "etching, with solid C favoured; a dose converts or removes nearly all of the main solid within reach, so the amounts may depend on that assumed depth", "525 to 650 °C": "etching, with solid C favoured; a dose converts or removes nearly all of the main solid within reach, so the amounts may depend on that assumed depth; the precursor by itself deposits more if its residues can form Ti2C"}}, "one_simulated_cycle": {"about": "Cycle 100 of rev-vdW-DF2's simulation at 400 °C, on each nm². Only the largest amounts are given.", "doses": [{"dose": "Ti(CH3)Cl3", "gases_given_off_less_taken_up": {"H2(g)": 0.1, "Ti(CH3)Cl3(g)": -0.1, "TiCl3(g)": 0.083, "C2H2(g)": 0.044, "TiCl4(g)": 0.026}, "left_after_its_purge": {"C*": 6.7, "SiCl3*": 2.4, "H*": 2.1, "SiCl2*": 0.9, "C2*": 0.87}, "change_in_solids": {}}, {"dose": "SiHCl3", "gases_given_off_less_taken_up": {"SiHCl3(g)": -86, "SiCl2(g)": 58, "H2(g)": 35, "SiCl4(g)": 24, "SiH2Cl2(g)": 8.5, "TiCl4(g)": 7.1, "TiCl3(g)": 0.087}, "left_after_its_purge": {"C*": 6.7, "SiCl3*": 2.6, "H*": 2.1, "C2*": 0.87, "SiCl2*": 0.66}, "change_in_solids": {"Ti5Si3(s)": -1.5, "Ti5Si4(s)": 0.035}}, {"dose": "H2", "gases_given_off_less_taken_up": {"SiCl4(g)": 0.019, "TiCl3(g)": 0.0082}, "left_after_its_purge": {"C*": 6.7, "SiCl3*": 2.5, "H*": 2.1, "C2*": 0.87, "SiCl2*": 0.86}, "change_in_solids": {"Ti5Si4(s)": -0.037, "Ti5Si3(s)": 0.036}}], "atoms_still_piling_up_in_each_cycle": {"C": 0.0062}}, "simulated_window_up_to_400_°C": {"rev-vdW-DF2": "none", "r²SCAN+rVV10": "none", "optB88-vdW": "none", "RPBE": "none", "agreement": "No functional has one.", "rev-vdW-DF2, if every adsorbate crowds every other": "none", "rev-vdW-DF2, if a metal atom can join or leave the film with one halogen, as at a kink": "none"}}